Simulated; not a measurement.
{"formula": "CuTe3", "space_group": "R-3m", "property": "Bader charges", "method": {"name": "r²SCAN+rVV10, with Bader's analysis of the density", "program": "our DFT code", "known_error": "In our tests on over 100 crystals, our DFT code's and VASP's mean charges of an element differed by 0.01 e in the median, and by about 0.3 e at most, in perchlorates, where our DFT code's match a calculation with all the electrons."}, "notes": ["Sites are numbered by element in the order of the structure's list, and are given only where an element's atoms differ by 0.05 e or more.", "A Bader charge is not an oxidation state: in a salt it's usually smaller, and in an alloy it also counts how the atoms share the space.", "Our own script averages the atoms' charges, and gives any maximum of the density on a bond between two like atoms of a non-metal or metalloid to those atoms.", "Electrons between the atoms, as in an electride, count as an atom's unless the density has a maximum there.", "The values leave out spin–orbit coupling."], "structure": {"cell": {"a": 4.014, "c": 21.535}, "sites": [["Cu", "3a", 0, 0, 0], ["Te", "3b", 0, 0, 0.5], ["Te", "6c", 0, 0, 0.2684]], "relaxed_in": "r²SCAN+rVV10", "starting_structure": "a calculated one from the Alexandria database"}, "values": {"mean_charges_e": {"Cu": 0.17, "Te": -0.06}, "charges_of_unlike_sites_e": {"Te1": -0.01, "Te2": -0.08}, "mean_basin_volumes_Å3": {"Cu": 13.8, "Te": 28.8}}, "ground_state": {"method": "r²SCAN+rVV10", "program": "our DFT code", "energy_above_hull_meV_per_atom": 87, "magnetic_order": "none"}, "run_times": {"this_property": ["Our DFT code, r²SCAN+rVV10 single point with Bader charges (4 atoms, 2,646 k-points): 40 s on 4 vCPUs (AMD EPYC)."]}}